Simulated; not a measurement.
{"material": "amorphous In₉₄Zn₆ oxide", "nominal_atomic_percent": {"In": 38.06, "O": 59.51, "Zn": 2.43}, "how_its_cells_were_made": "The learned potential PET-MAD-S 1.6 cooled 6 melts of about 100 atoms (starting temperature 3300 to 3600 K) at 75 to 240 K/ps, with its pressure corrected to DFT's, to 45% of their starting temperature, and then to 300 K in a few ps. VASP, in r²SCAN+rVV10 without spin, then relaxed each glass's atoms and volume at 0 K. Springs kept the hot anions from pairing. So fast a quench leaves more disorder than a real glass has, and the composition may really crystallise or unmix.", "cell": "Number 5 of 6. One cell's values scatter about the glass's.", "atoms_in_the_cell": {"In": 38, "O": 59, "Zn": 2}, "structure": {"method": "A learned potential's quench, last relaxed in r²SCAN+rVV10 by our DFT code.", "cubic_cell_side_angstrom": 11.072, "positions_angstrom": {"In": [[10.05, 6.41, 7.62], [10.42, 8.4, 5.42], [1.73, 10.09, 0.2], [2.96, 2.17, 4.42], [1.42, 2.12, 10.41], [4.67, 10.9, 10.31], [1.14, 5.33, 4.52], [10.3, 2.98, 5.31], [8.5, 6.02, 4.31], [2.05, 4.9, 1.1], [4.14, 2.35, 1.47], [7.53, 6.3, 9.6], [4.62, 4.97, 10.14], [10.47, 7.35, 10.62], [0.81, 7.74, 2.64], [3.41, 10.23, 3.22], [0.39, 0.05, 4.88], [9.96, 1.41, 8.5], [0.49, 2.01, 2.4], [2.47, 8.48, 6.15], [5.58, 0.58, 7.36], [2.32, 1.02, 7.39], [5.23, 6.95, 7.11], [6.78, 5.62, 1.43], [10.05, 4.93, 1.72], [7.55, 3.68, 7.03], [8.31, 0.18, 5.19], [7.77, 9.47, 8.38], [6.91, 3.32, 3.85], [8.81, 8.97, 2.46], [1.18, 4.35, 8.04], [4.26, 7.84, 0.86], [4.37, 3.58, 6.94], [6.38, 0.14, 2.43], [6.91, 2.13, 10.15], [4.29, 5.37, 3.84], [9.5, 10.92, 0.06], [5.86, 8.25, 3.82]], "O": [[7.95, 10.49, 1.29], [10.07, 1.31, 3.91], [3.27, 7.34, 7.63], [0.49, 6.36, 1.03], [3.25, 3.57, 11.01], [6.18, 2.48, 8.14], [1.29, 7.47, 4.77], [3.63, 9.17, 10.53], [2.78, 3.09, 8.22], [8.98, 2.01, 6.76], [8.52, 4.14, 5.18], [0.3, 0.64, 0.68], [2.33, 8.95, 1.89], [8.9, 1.73, 10.32], [1.8, 0.52, 3.42], [0.87, 0.47, 8.82], [5.13, 5.14, 8.14], [4.06, 1.6, 6.12], [0.08, 4.86, 6.34], [0.07, 3.02, 9.09], [3.11, 6.32, 10.83], [5.95, 3.84, 5.64], [0.59, 6.05, 9.05], [5.7, 1.25, 0.6], [6.44, 4.1, 10.77], [7.2, 1.36, 3.92], [0.96, 8.71, 9.92], [1.12, 2.0, 5.8], [5.61, 6.58, 5.12], [8.88, 7.17, 5.99], [2.48, 3.03, 2.57], [2.41, 5.91, 2.91], [7.62, 7.26, 2.87], [1.82, 10.4, 6.2], [2.93, 0.82, 0.16], [0.39, 3.51, 0.83], [6.54, 11.01, 9.36], [9.51, 10.43, 9.04], [5.89, 6.69, 10.9], [7.03, 10.45, 6.65], [6.54, 7.82, 8.36], [8.13, 4.51, 2.58], [3.89, 0.1, 8.4], [8.8, 6.02, 0.3], [8.47, 5.06, 8.21], [10.64, 9.32, 3.57], [0.35, 8.13, 7.21], [5.07, 6.71, 2.42], [10.21, 8.96, 0.88], [5.32, 3.95, 2.6], [4.46, 1.01, 3.14], [10.36, 6.38, 3.42], [7.41, 9.75, 3.9], [9.09, 7.71, 9.07], [5.13, 9.49, 2.12], [4.06, 9.02, 4.78], [3.06, 4.33, 5.24], [9.92, 10.36, 6.12], [0.01, 3.82, 3.52]], "Zn": [[2.25, 7.36, 9.32], [0.18, 9.68, 8.34]]}}, "density": {"method": "The volume that VASP's r²SCAN+rVV10 gave after the learned potential's quench.", "known_error": "It was 4% from the measured density (root mean square) in 45 oxide glasses and dense films.", "g_per_cm3": 6.65}, "thermal_conductivity": {"method": "Calculated by the harmonic theory of Allen and Feldman, in r²SCAN+rVV10 without spin, by our plane-wave PAW DFT code. That relaxed the cell's atoms again at its volume, to 0.003 eV/Å, and found its force constants by perturbation theory, at 500 eV and Γ. They were interpolated to 4×4×4 wavevectors, with the long-ranged forces of the Born charges. A mode's diffusivity sums its couplings to the others by the heat flux, and we gave that sum's delta function a Gaussian's standard deviation of 0.99 meV, which is four spacings of the lower half of the modes. The modes have Bose–Einstein statistics, and the structure is frozen at every temperature. Anharmonicity, the long free paths of sound waves, any electrons' heat and a film's interfaces are left out.", "known_error": "It usually reads low, and it failed its check on films. For about 55 bulk oxide glasses at room temperature, it gave a median 0.8 of the measured value, and 0.65 to 1.1 for eight in ten. About a quarter of those were measured as diffusivities, which we multiplied by our own heat capacities. For 19 oxide and nitride films the median was 0.8 too, but that range was 0.5 to 1.6, and it predicted the changes between one laboratory's films no better than assuming none. In–Zn and In–Ga–Zn oxides read 0.45 to 0.75, and no oxide of Hf or Zr could be checked. Other temperatures are nearly unchecked, and the cold values can be much lower still, as Si₃N₄'s was at 100 K.", "cautions": ["Some of these results are doubtful; see the notes after them."], "at_300_k_w_per_m_k": 0.764, "along_x_y_and_z_at_300_k_w_per_m_k": [0.76, 0.757, 0.776], "by_temperature_w_per_m_k": {"100 K": 0.441, "150 K": 0.571, "200 K": 0.662, "250 K": 0.723, "300 K": 0.764, "400 K": 0.813, "500 K": 0.839, "600 K": 0.855}, "notes_on_the_results": {"cautions": ["In this cell, the Bragg reflections are near or over our limit for a glass, so there may be some crystalline order."]}}, "dielectric_response": {"method": "Perturbation theory in r²SCAN+rVV10 by our DFT code, on a shifted 2×2×2 mesh, with the ions' part from the harmonic modes at Γ. One soft mode can dominate that part in a cell.", "known_error": "These weren't themselves checked against measurements. In 356 oxide cells both constants were a median 2% above those of a method in VASP, whose static constant erred by about 25% against measured oxides. That one was 1.6 to 1.8 times too high for five of nine films with much La or Zr, and only 0.4 to 0.6 of the four highest measured constants, those of Nb₂O₅, SrTa₂O₆, LaLuO₃ and a bismuth borate.", "electronic_dielectric_constant": 4.45, "static_dielectric_constant": 17.5, "mean_born_charges_e": {"In": 3.2, "O": -2.14, "Zn": 2.31}}, "notes_on_the_results": {"remarks": ["5 of the 6 melts showed Bragg peaks at first, and ended amorphous only when cooled again, faster."]}, "run_times": ["r²SCAN+rVV10 relaxation, perturbation theory with a field and Allen–Feldman sums in our DFT code (99 atoms): 700 s on 16 vCPUs (AMD EPYC)."]}